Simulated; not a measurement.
{"formula": "WMoS4", "space_group": "Amm2", "property": "point defect", "of": {"defect": "Re on W's site"}, "method": {"name": "HSE06 supercell at one k-point, with the atoms held where r²SCAN+rVV10 left them after a search in PBEsol, and corrected for its size", "program": "VASP 6.6.1, with our DFT code for the band gap and the permittivities, and pydefect 0.10.1 for the correction", "known_error": "Twenty donors' levels were 0.13 eV from measured ones on average, but the eight deeper than 0.1 eV were 0.3 off and the worst 1.2."}, "notes": ["Charges from +3 to −1 were calculated, in a supercell of 54 atoms whose images lie 9.5 Å apart. There, at one mean-value k-point, away from Γ, VASP relaxed 17 defect structures with PBEsol, and then, with r²SCAN+rVV10, the best at each charge that the defect held. A relaxation stops, often at its first step in the second functional, once it is predicted to gain under 4 meV more in the first or 8 meV in the second, and that gain is counted. One that runs out of steps may have up to 50 meV left. The size correction (after Kumagai and Oba) uses a static permittivity of 5.3 to 14.0 by axis.", "The remaining notes are on the crystal's structure and ground state.", "The gap in r²SCAN+rVV10 is typically 20 to 30% too narrow, by our tests."], "caution": "Some of these results are doubtful; see the notes after them.", "values": {"stable_charges": null, "transition_levels": null}, "structure": {"cell": {"a": 3.179, "b": 12.642, "c": 5.488}, "sites": [["W", "2a", 0, 0, 0], ["Mo", "2b", 0.5, 0, 0.4978], ["S", "4d", 0, 0.1233, 0.3319], ["S", "4e", 0.5, 0.1231, 0.8329]], "relaxed_in": "r²SCAN+rVV10", "starting_structure": "a calculated one from the Open Quantum Materials Database"}, "ground_state": {"method": "r²SCAN+rVV10", "program": "our DFT code", "energy_above_hull_meV_per_atom": 3, "magnetic_order": "none"}, "notes_on_the_results": {"notes": ["VASP then ran HSE06 on four of the defect's structures and on the perfect cell, with the atoms held. Those are the states that were stable in r²SCAN or might become so, and the hybrid hasn't tested any other charge. The valence-band top is the perfect cell's highest level, moved by r²SCAN's step from its k-point to the true top, and the gap of 1.5 eV is HSE06's by our DFT code. These values leave out spin–orbit coupling, which narrows the ground state's gap by 0.04 eV.", "Its levels in HSE06 aren't settled, since not every run finished soundly.", "Counting from the valence-band top, the study from r²SCAN+rVV10's energies, in the same gap, has (+1/0) at 1.15 eV; (0/−1) at 1.51 eV.", "These further numbers aren't settled. HSE06 has only a state at a charge of −1, and so no level.", "The remaining notes are on the crystal's structure and ground state.", "The crystal's relaxation moved far from the starting structure."]}, "run_times": {"this_property": ["Our DFT code, r²SCAN single point, 2 runs (6 atoms): 4 s (105 k-points) and 7 s (324 k-points) on 4 vCPUs (AMD EPYC).", "Our DFT code, r²SCAN single point with band energies, 4 runs (6 atoms): from 5 s (105 k-points, bands at 39 k-points) to 9 s (243 k-points, bands at 4 k-points) on 4 vCPUs (AMD EPYC), summing to 31 s.", "Our DFT code, HSE06 single point with band energies (6 atoms, 150 k-points, bands at 4 k-points): 50 s on 16 vCPUs (AMD EPYC).", "Our DFT code, r²SCAN DFPT Γ-point phonons, permittivity and Born charges with their ground state (6 atoms, 168 k-points, further k-points of its own for the field's response): 18 s on 16 vCPUs (AMD EPYC).", "pydefect, finite-size charge corrections, 20 runs: 2 to 4 s each on 4 vCPUs (AMD EPYC), summing to 52 s.", "Its runs, timed or not, include those on the perfect crystal, and the semilocal search for the defect's structures."]}}